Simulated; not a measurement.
{"formula": "Sr2CaMg3Sn4", "space_group": "P-4m2", "property": "optical response and colour of a metal", "method": {"name": "r²SCAN", "program": "dft", "known_error": "In our tests on 21 metals, its reflectance near 633 nm missed the measured one by 4 percentage points in the median, but by 19 to 28 in copper, TiN and AuAl₂, and in an earlier test by 38 in VN."}, "notes": ["The spectrum is that of independent particles, without local fields or spin–orbit coupling. The free electrons' damping isn't calculated, but taken as 0.1 eV. The transitions between bands are smeared by 0.1 eV, and their lifetimes, which would smooth peaks and dips, are left out.", "A reflectance is a flat surface's at normal incidence, and the colour is that of its mirror reflection in daylight. They and ε are means over polarisations. The film is free-standing and has that mean ε, and the sunlight is AM1.5G. The sphere is far smaller than the wavelength, and a value for a range is a mean over photon energy.", "The lowest plasmon is taken as the first energy at which ε₁ rises through zero with an ε₂ under 2, or under 5 if that zero is sharp. The strongest peak of energy loss can lie far higher. Over 8 eV ε₁ often grazes zero, so the plasmon can be many eV wide, and another zero could have counted. Its energy hasn't been tested against measurement."], "values": {"unscreened_plasma_energy_of_free_electrons_eV": 3.65, "least_unscreened_plasma_energy_over_polarisations_eV": 0.51, "polarisation_of_plasmon_and_onset": "across c", "lowest_plasmon_eV": 11.42, "interband_onset_eV": null, "reflectance_percent": {"450 nm": 52, "550 nm": 49, "633 nm": 45, "650 nm": 45}, "permittivity_at_633_nm": {"ε1": 12, "ε2": 20}, "interband_ε2": {"0.5 eV": 20, "0.75 eV": 12, "1 eV": 6.5, "1.25 eV": 6.1, "1.5 eV": 8.8, "2 eV": 20, "3 eV": 16, "5 eV": 4.3}, "colour_CIELAB": {"L*": 75, "a*": -1, "b*": -4, "C*": 4}, "sunlight_absorbed_by_an_opaque_piece_percent": 48, "daylight_through_a_10_nm_film_percent": 22, "width_of_hyperbolic_range_eV": 0.84, "absorption_of_a_small_sphere_in_water_um2_per_um3": {"400 to 700 nm": 13, "700 to 1350 nm": 8.1}, "mean_interband_ε2_from_800_to_2500_nm": 9.3}, "structure": {"cell": {"a": 4.88, "c": 12.452}, "sites": [["Sr", "2g", 0, 0.5, 0.2626], ["Ca", "1a", 0, 0, 0], ["Mg", "1b", 0.5, 0.5, 0], ["Mg", "2g", 0, 0.5, 0.6326], ["Sn", "1c", 0.5, 0.5, 0.5], ["Sn", "1d", 0, 0, 0.5], ["Sn", "2g", 0, 0.5, 0.8526]], "relaxed_in": "r²SCAN", "starting_structure": "a calculated one from the Alexandria database"}, "ground_state": {"method": "r²SCAN", "program": "dft", "energy_above_hull_meV_per_atom": 93, "magnetic_order": "none"}, "notes_on_the_results": {"notes": ["The free electrons' plasma energy is 3.65 eV (4.5 across c and 0.5 along c). The plasmon is given for light polarised across c, where the crystal conducts best. That polarisation's ε₁ first rises through zero at 1.43 eV, but with an ε₂ of 8.6 that is too damped to count as a plasmon. The lowest zero that is sharp, or has little loss, is the plasmon at 11.42 eV.", "Up to 8 eV, the mean ε₂ of the transitions between bands has a local peak of 21 at 2.2 eV. For light polarised across c, the ε₂ of the transitions between bands is already over 1 at 0.3 eV, the lowest energy that is looked at, so no onset is given. A clear window, in which it stays under 1 just above the plasmon, is looked for only where the plasmon lies under 5 eV.", "At 633 nm, by axis, ε is 4.5 + 11i across c and 27 + 36i along c. Depending on the polarisation, it reflects 39% across c and 59% along c, a contrast of 20 points.", "Between 0.5 and 5 eV, a small sphere of it in water absorbs with its most prominent peak at 1.34 eV, where its cross-section for each volume is 11 μm² per μm³ and ε is −2.4 + 8.4i for the polarisation that absorbs most. By 5 eV that cross-section has risen further, to 124. The sphere's plasmon needs ε₁ near −3.5 and a small ε₂.", "From 0.3 eV, the lowest energy that is looked at, to 1.14 eV the crystal is hyperbolic: ε₁ is negative for one polarisation and positive for another, and in both larger in size than ε₂. The loss matters least at 0.48 eV, where ε is −92 + 46i across c and 16 + 7.0i along c. Its upper end is set by the negative ε₁, and just beyond it ε is −8.4 + 8.7i across c."]}, "run_times": {"this_property": ["r²SCAN single point with independent-particle optics (10 atoms, 196 k-points, 98-point k-mesh for the optics, 155 bands, k·p interpolation between the k-points): 2.1 min on 4 vCPUs (Intel Xeon)."]}}